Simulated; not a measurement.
{"formula": "HgTe", "space_group": "F-43m", "property": "relaxed structure and ground state", "method": {"name": "vdW-DF-cx", "program": "VASP 6.6.1", "in_general": "The crystal is relaxed with density functional theory in VASP, a plane-wave PAW code, using vdW-DF-cx, a nonlocal van der Waals functional, with spin. DFT starts from a learned potential's guess (PET-MAD or PET-OMat) where that lies near the starting structure, and from the starting structure too where the guess goes far. A few collinear magnetic orders are tried wherever a moment survives, and the relaxation keeps the starting symmetry unless such an order lowers it. All this is at 0 K, for perfectly ordered crystals, without zero-point energy, spin–orbit coupling or a Hubbard U. VASP gives the energies, forces and stresses, and our own optimiser moves the atoms and the cell, with the stress corrected for the finite cutoff."}, "values": {"volume_Å3_per_atom": 34.93, "density_g_per_cm3": 7.8, "formation_energy_eV_per_atom": -0.068, "band_gap_eV": 0.0, "magnetic_order": "none"}, "structure": {"cell": {"a": 6.538}, "sites": [["Hg", "4a", 0, 0, 0], ["Te", "4c", 0.25, 0.25, 0.25]], "relaxed_in": "vdW-DF-cx", "starting_structure": "a measured one from the Crystallography Open Database", "before_relaxation": {"space_group": "F-43m", "cell": {"a": 6.46}, "sites": [["Hg", "4a", 0, 0, 0], ["Te", "4c", 0.25, 0.25, 0.25]]}}, "measured": ["Measured at an unlisted temperature: a = 6.460 Å (Delves and Lewis, Journal of Physics and Chemistry of Solids 24, 549, 1963; COD 1537778). The relaxed volume is 3.7% larger."], "notes_on_the_results": {"notes": ["Relaxed HgTe: space group F-43m, 2 atoms in the primitive cell, 34.93 Å³ per atom, 7.80 g/cm³", "Neighbours: Hg has 4 Te at 2.83 Å [HgTe₄ tetrahedron]. Te has 4 Hg at 2.83 Å.", "Formation energy: −0.068 eV per atom, from β-Hg (space group I4/mmm; vdW-DF-cx puts this form 13 meV per atom lower than α-Hg) and trigonal Te (space group P3_121).", "Magnetism: no moments. No lower state came from starting with parallel spins.", "Band gap (vdW-DF-cx): none, or under 0.05 eV, as the valence and conduction bands touch or nearly do. The density of states at the Fermi level, averaged over about 0.1 eV, is under 0.02 per eV per atom."]}, "run_times": {"this_calculation": ["VASP, vdW-DF-cx single point, 3 runs (2 atoms, light settings): from 12 s (8×8×8 k-mesh) to 28 s (4×4×4 k-mesh, spin-polarised) on 16 vCPUs, summing to 67 s.", "The learned potential PET-OMat, finite-difference Hessian to precondition DFT's relaxation, 2 runs (2 atoms): 8 to 9 s each on 4 vCPUs (AMD EPYC).", "VASP, vdW-DF-cx relaxation, 2 runs (2 atoms, 3 steps): 47 s (9×9×9 k-mesh) and 88 s (12×12×12 k-mesh) on 16 vCPUs (AMD EPYC).", "VASP, vdW-DF-cx single point with band energies (2 atoms, 9×9×9 k-mesh, bands at 256 k-points): 48 s on 16 vCPUs (AMD EPYC).", "Together these used 68 vCPU-minutes."]}}